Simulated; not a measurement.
{"material": "amorphous Zn₆₂Sn₃₈ oxide", "family": "amorphous oxide semiconductors", "design": {"base": "Zn", "second": "Sn", "second_percent": 38, "third": null, "third_percent": 0, "fourth": null, "fourth_percent": 0}, "nominal_atomic_percent": {"O": 57.98, "Sn": 15.97, "Zn": 26.05}, "method": "One cell of this glass, which learned potentials quenched from the melt and DFT then relaxed. One cell's values scatter about the glass's. Springs kept the hot anions from pairing. So fast a quench leaves more disorder than a real glass has, and the composition may really crystallise or unmix. VASP then calculated the cells in r²SCAN+rVV10 at one k-point, without spin. A cell counts as relaxed if no force is over 0.15 eV/Å. A learned potential proposes how the ions follow a strain or a field, and directions in which it slides are pinned. That can leave one cell's modulus a fifth too high. The moduli are Voigt's averages, an upper bound. Neighbours are counted within 1.32 times the cation's usual distance to its three nearest anions, and their means are over the cations. The mean bond length averages each kind of bond's median. The formation energy is from the elements' crystals and molecules, whose runs had their own cutoff and k-meshes, with no correction. The electrons' responses are plain r²SCAN's. ε∞ is from our DFT code, by perturbation theory on a 3×3×3 mesh, with the cells as VASP had relaxed them. The ions' part of κ is VASP's, with Born charges from a finite field at one k-point. The spectrum is VASP's, of independent electrons on a 3×3×3 mesh, with the empty bands raised by HSE06's shift. Tauc's line is fitted where α is 30,000 to 200,000 per cm, and no gap is given where it ends well below the cells' lowest transitions. The index is at 633 nm, from our DFT code's ε∞, with that spectrum's dispersion.", "check_against_measurements": {"summary": "Against measurements on dense films and bulk glasses of oxides and oxynitrides, this method's mean error, and its root-mean-square error in a change, were: density 1% low and 5% (45 cases); Young's modulus 18% low and 21% (29 cases); index 1% high and 3% (34 cases); dielectric constant κ 3% low and 37% (76 cases); Tauc gap 13% low and 23% (31 cases, and 1 with no value). Over amorphous materials of all sorts, they were 1% high and 2% for 50 bond lengths, and 1% high and 13% for 53 coordination numbers. No formation energy or thermal conductivity was compared. Those cases had ε∞ from VASP's finite field at one k-point, so the index and κ with our DFT code's ε∞ haven't been compared with measurements.", "properties": {"density": {"bar": "met", "least_change_taken_as_resolved": "12%"}, "Young's modulus": {"bar": "missed, with an error in a change of 21% (23% among films), against a bar of 11% and 64% for predicting no change", "least_change_taken_as_resolved": "26%"}, "refractive index": {"bar": "missed, with an error in a change of 4.1% among films, against a bar of 3.5% and 19% for predicting no change", "least_change_taken_as_resolved": "7%"}, "dielectric constant κ": {"bar": "missed, with an error in a change of 37% (45% among films), against a bar of 15% and 90% for predicting no change", "least_change_taken_as_resolved": "57%"}, "mean bond length": {"bar": "missed, with an error in a change of 2.7% among films, against a bar of 2% and 22% for predicting no change", "least_change_taken_as_resolved": "4%"}, "mean coordination number": {"bar": "missed, with an error in a change of 13% (15% among films), against a bar of 10% and 69% for predicting no change", "least_change_taken_as_resolved": "17%"}}}, "atoms_in_the_cell": {"O": 58, "Sn": 16, "Zn": 26}, "density_g_per_cm3": 6.185, "youngs_modulus_gpa": 118.87, "mean_coordination": 5.048, "mean_bond_length_angstrom": 2.03, "formation_energy_ev_per_atom": -1.666, "static_dielectric_constant": 15.037, "refractive_index": 2.155, "bulk_modulus_gpa": 108.796, "shear_modulus_gpa": 45.098, "electronic_dielectric_constant": 4.352, "hse06_gap_between_levels_at_gamma_ev": 1.87, "failures": [], "structure_from_the_learned_potential": {"cubic_cell_side_angstrom": 10.686, "positions_angstrom": {"O": [[7.911, 8.893, 6.531], [6.745, 6.413, 4.761], [4.125, 1.4, 1.683], [3.048, 3.897, 7.691], [2.947, 8.126, 4.411], [0.266, 4.95, 8.157], [3.254, 9.329, 1.983], [3.998, 9.16, 9.533], [7.344, 2.606, 1.827], [7.425, 3.677, 4.68], [8.228, 2.365, 8.402], [1.768, 5.194, 5.652], [5.633, 1.254, 3.947], [4.951, 4.299, 0.7], [3.246, 0.17, 4.235], [6.064, 10.19, 1.323], [8.336, 0.078, 3.067], [10.108, 3.111, 6.099], [2.284, 7.176, 8.223], [9.568, 5.931, 4.702], [4.834, 0.715, 6.811], [0.449, 8.764, 4.684], [7.466, 5.779, 7.145], [8.511, 8.696, 0.83], [1.416, 5.987, 3.028], [10.412, 7.568, 6.867], [2.5, 3.711, 10.389], [7.615, 1.013, 5.802], [4.481, 3.615, 4.954], [5.216, 2.228, 9.729], [0.569, 2.31, 8.476], [10.351, 0.387, 5.58], [2.031, 2.277, 5.547], [0.857, 8.971, 9.812], [0.585, 5.919, 10.559], [4.719, 6.097, 6.306], [2.054, 0.732, 10.622], [7.678, 4.941, 10.212], [6.938, 10.653, 8.968], [1.885, 10.357, 7.553], [5.072, 8.633, 6.616], [8.484, 8.182, 3.864], [9.184, 7.476, 9.247], [9.94, 0.488, 0.126], [5.885, 3.628, 7.597], [6.651, 7.91, 9.434], [4.695, 5.886, 9.028], [3.355, 6.545, 0.855], [5.782, 9.116, 3.862], [9.548, 2.479, 3.457], [6.625, 7.136, 1.706], [10.21, 3.19, 0.64], [0.737, 8.485, 1.959], [0.946, 0.684, 2.749], [8.989, 5.885, 1.662], [9.697, 10.604, 8.188], [2.283, 3.427, 2.607], [4.346, 6.039, 3.463]], "Sn": [[4.276, 3.986, 9.275], [0.581, 3.949, 9.87], [4.845, 7.511, 4.831], [5.57, 2.472, 0.989], [6.044, 4.637, 5.805], [9.26, 1.456, 6.904], [7.899, 6.887, 0.029], [7.585, 1.813, 3.849], [1.724, 9.587, 3.395], [7.362, 9.051, 2.419], [0.388, 7.058, 8.796], [4.675, 10.516, 2.801], [8.532, 7.098, 5.968], [1.234, 3.604, 6.862], [3.972, 1.734, 5.316], [0.8, 0.327, 9.156]], "Zn": [[2.61, 9.571, 0.16], [7.639, 4.265, 8.438], [8.176, 9.04, 8.469], [6.363, 10.086, 6.08], [8.548, 4.056, 1.039], [10.309, 9.299, 0.654], [3.501, 7.233, 9.767], [2.888, 4.595, 4.058], [2.865, 7.241, 2.587], [7.99, 6.317, 3.234], [2.496, 4.843, 1.35], [0.576, 1.724, 4.381], [5.106, 5.984, 1.631], [3.002, 5.837, 7.098], [0.781, 6.72, 4.78], [0.593, 9.395, 6.532], [8.444, 0.857, 9.742], [0.142, 6.572, 1.722], [6.156, 1.632, 8.043], [5.78, 9.577, 10.132], [3.707, 9.715, 7.626], [10.073, 1.523, 1.761], [5.809, 7.041, 7.88], [2.227, 1.899, 1.476], [9.375, 9.788, 4.497], [9.394, 4.079, 4.572]]}}, "structure_relaxed_by_dft": {"cubic_cell_side_angstrom": 10.672, "positions_angstrom": {"O": [[7.912, 8.895, 6.515], [6.734, 6.413, 4.753], [4.111, 1.4, 1.682], [3.041, 3.883, 7.683], [2.934, 8.114, 4.427], [0.255, 4.943, 8.15], [3.254, 9.306, 1.989], [3.994, 9.142, 9.522], [7.335, 2.59, 1.82], [7.414, 3.687, 4.658], [8.227, 2.369, 8.403], [1.754, 5.185, 5.65], [5.626, 1.253, 3.947], [4.939, 4.278, 0.701], [3.236, 0.177, 4.23], [6.059, 10.189, 1.316], [8.324, 0.086, 3.063], [10.087, 3.119, 6.093], [2.279, 7.173, 8.206], [9.559, 5.933, 4.68], [4.823, 0.714, 6.808], [0.436, 8.754, 4.684], [7.462, 5.775, 7.131], [8.502, 8.684, 0.828], [1.43, 5.973, 3.025], [10.396, 7.549, 6.856], [2.497, 3.7, 10.375], [7.605, 1.03, 5.802], [4.472, 3.614, 4.939], [5.209, 2.209, 9.707], [0.567, 2.299, 8.466], [10.345, 0.398, 5.576], [2.028, 2.272, 5.549], [0.858, 8.952, 9.805], [0.592, 5.907, 10.553], [4.707, 6.088, 6.291], [2.059, 0.728, 10.604], [7.66, 4.927, 10.199], [6.93, 10.643, 8.951], [1.883, 10.346, 7.542], [5.073, 8.62, 6.608], [8.467, 8.178, 3.86], [9.171, 7.452, 9.234], [9.923, 0.481, 0.126], [5.88, 3.62, 7.576], [6.639, 7.899, 9.427], [4.696, 5.87, 9.006], [3.354, 6.539, 0.845], [5.767, 9.102, 3.847], [9.537, 2.477, 3.453], [6.612, 7.136, 1.701], [10.186, 3.168, 0.631], [0.742, 8.468, 1.967], [0.947, 0.673, 2.742], [8.975, 5.873, 1.654], [9.685, 10.58, 8.175], [2.259, 3.41, 2.61], [4.343, 6.036, 3.453]], "Sn": [[4.276, 3.973, 9.259], [0.579, 3.94, 9.862], [4.836, 7.506, 4.824], [5.565, 2.45, 0.975], [6.034, 4.635, 5.79], [9.256, 1.46, 6.903], [7.885, 6.874, 0.027], [7.574, 1.818, 3.848], [1.721, 9.575, 3.405], [7.352, 9.045, 2.413], [0.389, 7.045, 8.788], [4.666, 10.505, 2.797], [8.52, 7.094, 5.95], [1.226, 3.6, 6.857], [3.968, 1.735, 5.312], [0.799, 0.321, 9.144]], "Zn": [[2.608, 9.542, 0.166], [7.64, 4.268, 8.42], [8.177, 9.03, 8.459], [6.356, 10.083, 6.092], [8.531, 4.038, 1.041], [10.297, 9.286, 0.663], [3.509, 7.22, 9.744], [2.866, 4.594, 4.047], [2.869, 7.244, 2.575], [7.972, 6.305, 3.221], [2.494, 4.837, 1.352], [0.589, 1.73, 4.365], [5.103, 5.966, 1.625], [2.998, 5.833, 7.085], [0.783, 6.723, 4.782], [0.579, 9.383, 6.534], [8.427, 0.863, 9.74], [0.145, 6.563, 1.73], [6.161, 1.634, 8.024], [5.772, 9.567, 10.115], [3.701, 9.695, 7.618], [10.053, 1.504, 1.767], [5.81, 7.038, 7.866], [2.214, 1.896, 1.467], [9.36, 9.786, 4.499], [9.39, 4.086, 4.553]]}}, "run_times": ["r²SCAN response to a field in our DFT code, 4 runs (100 atoms): 29 to 33 s each on one H100."]}